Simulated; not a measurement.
{"formula": "PtGaTaO6", "space_group": "P4_2nm", "property": "phonon spectrum", "method": {"name": "harmonic phonons by finite displacements in r²SCAN", "program": "The DFT code for the forces and phonopy 4.13 for the interpolation, with our own scripts for the force constants and sums", "known_error": "In our tests of r²SCAN on insulators without moments, the highest optical frequency at Γ, without any longitudinal shift, was typically 1.3% from the measured one (91 crystals) and the entropy at 298 K 1.2% (62), with nine in ten within about 6 and 4%, but one soft polar mode was 30% too low."}, "notes": ["The force constants are from frozen waves at 6 distinct wavevectors, on a superlattice that is at least 9 Å across.", "The LO–TO splitting is from Born charges and ε∞ found by perturbation theory with r²SCAN.", "On a superlattice under 10 Å across the displacements may be off by 5% or more, since it has few of the long waves on which they rest.", "The sums over the modes are given whether or not the crystal survives to each temperature, and leave out anharmonicity and thermal expansion.", "An instability between the calculated wavevectors could be missed, as could a weak one to a uniform strain.", "The Debye temperature is that of a Debye spectrum with the same mean frequency, and can lie far from the usual one, which rests on the sound waves.", "The dispersion's lines are in the reciprocal axes of the conventional cell, and run from Γ up to the wave that doubles the primitive cell. A point with * is interpolated, which is least sure for the lowest branches, and can make a real mode imaginary. At ζ = 0 the longitudinal modes have their shift for that direction. On a superlattice under 10 Å across, a low mode with * can be off by half or more, as one was in our test of HfVGe.", "The values leave out spin–orbit coupling.", "The remaining notes are on the crystal's structure and ground state.", "In our tests on compounds of Rh, Ir, Pd, Pt or Au with oxygen or a halogen, the gap in r²SCAN was typically 30 to 50% narrower than HSE06's, which may itself be too wide."], "values": {"has_imaginary_modes": false, "highest_frequency_cm-1": 834, "optical_frequencies_at_gamma_cm-1": [81, 81, 138, 138, 138, 152, 178, 178, 183, 208, 213, 213, 219, 247, 247, 263, 263, 275, 282, 284, 320, 320, 322, 322, 336, 375, 389, 421, 421, 443, 455, 498, 498, 517, 517, 520, 559, 559, 560, 595, 630, 630, 657, 657, 660, 660, 709, 753, 753, 824, 832], "frequencies_at_zone_boundary_cm-1": {"Z": [53, 53, 65, 65, 121, 121, 133, 133, 166, 166, 176, 176, 192, 192, 232, 232, 237, 237, 260, 260, 287, 287, 313, 313, 316, 316, 330, 330, 384, 384, 421, 421, 489, 489, 497, 497, 525, 525, 554, 554, 562, 562, 625, 625, 643, 643, 663, 663, 711, 711, 756, 756, 830, 830], "M": [79, 79, 85, 85, 114, 114, 143, 143, 153, 153, 196, 196, 206, 206, 234, 234, 240, 240, 280, 280, 283, 283, 290, 290, 310, 310, 333, 333, 352, 352, 440, 440, 466, 466, 500, 500, 514, 514, 528, 528, 567, 567, 589, 589, 633, 633, 664, 664, 693, 693, 770, 770, 826, 826], "A": [83, 83, 93, 93, 113, 113, 140, 160, 162, 172, 177, 177, 213, 213, 223, 223, 237, 245, 263, 263, 280, 280, 282, 299, 305, 314, 336, 336, 370, 370, 436, 436, 454, 486, 496, 496, 500, 538, 540, 540, 562, 562, 566, 601, 628, 628, 666, 666, 690, 697, 766, 774, 826, 827], "R": [95, 95, 119, 119, 130, 130, 139, 139, 147, 147, 185, 185, 192, 192, 228, 228, 242, 242, 279, 279, 284, 284, 298, 298, 307, 307, 330, 330, 379, 379, 428, 428, 461, 461, 502, 502, 529, 529, 562, 562, 582, 582, 633, 633, 653, 653, 687, 687, 719, 719, 745, 745, 814, 814], "X": [95, 95, 120, 120, 127, 127, 139, 139, 147, 147, 167, 167, 194, 194, 247, 247, 251, 251, 261, 261, 291, 291, 292, 292, 314, 314, 328, 328, 386, 386, 422, 422, 452, 452, 508, 508, 530, 530, 547, 547, 591, 591, 635, 635, 649, 649, 689, 689, 719, 719, 745, 745, 816, 816]}, "dispersion_cm-1": {"(ζ, 0, 0)": {"ζ = 0": [0, 0, 0, 81, 81, 138, 138, 138, 152, 178, 183, 199, 208, 213, 219, 220, 247, 251, 263, 263, 275, 282, 284, 320, 322, 322, 336, 356, 375, 389, 421, 423, 443, 455, 497, 498, 517, 520, 521, 559, 560, 595, 613, 630, 643, 657, 657, 660, 709, 753, 753, 765, 824, 832], "ζ = 1/4*": [59, 80, 95, 96, 101, 116, 138, 141, 163, 164, 174, 181, 181, 223, 234, 235, 244, 251, 255, 263, 280, 288, 289, 311, 313, 324, 328, 353, 377, 387, 424, 426, 443, 451, 505, 507, 525, 525, 533, 561, 586, 592, 617, 631, 642, 650, 665, 670, 707, 742, 743, 763, 824, 825], "ζ = 1/2": [95, 95, 120, 120, 127, 127, 139, 139, 147, 147, 167, 167, 194, 194, 247, 247, 251, 251, 261, 261, 291, 291, 292, 292, 314, 314, 328, 328, 386, 386, 422, 422, 452, 452, 508, 508, 530, 530, 547, 547, 591, 591, 635, 635, 649, 649, 689, 689, 719, 719, 745, 745, 816, 816]}, "(ζ, ζ, 0)": {"ζ = 0": [0, 0, 0, 81, 81, 138, 138, 138, 152, 178, 183, 199, 208, 213, 219, 220, 247, 251, 263, 263, 275, 282, 284, 320, 322, 322, 336, 356, 375, 389, 421, 423, 443, 455, 497, 498, 517, 520, 521, 559, 560, 595, 613, 630, 643, 657, 657, 660, 709, 753, 753, 765, 824, 832], "ζ = 1/4*": [61, 79, 83, 106, 116, 136, 138, 140, 154, 166, 174, 188, 198, 206, 213, 244, 256, 258, 262, 265, 274, 283, 290, 293, 299, 334, 336, 357, 363, 378, 436, 437, 439, 450, 500, 505, 526, 527, 531, 560, 570, 578, 603, 635, 635, 658, 663, 670, 712, 719, 735, 778, 820, 833], "ζ = 1/2": [79, 79, 85, 85, 114, 114, 143, 143, 153, 153, 196, 196, 206, 206, 234, 234, 240, 240, 280, 280, 283, 283, 290, 290, 310, 310, 333, 333, 352, 352, 440, 440, 466, 466, 500, 500, 514, 514, 528, 528, 567, 567, 589, 589, 633, 633, 664, 664, 693, 693, 770, 770, 826, 826]}, "(0, 0, ζ)": {"ζ = 0": [0, 0, 0, 81, 81, 138, 138, 138, 152, 178, 178, 183, 213, 213, 219, 235, 247, 247, 263, 263, 275, 284, 286, 320, 320, 322, 322, 336, 375, 389, 421, 421, 455, 497, 497, 514, 517, 517, 559, 559, 560, 580, 620, 630, 630, 657, 660, 660, 709, 713, 753, 759, 828, 832], "ζ = 1/4*": [30, 30, 64, 77, 77, 135, 135, 149, 157, 171, 171, 172, 204, 221, 222, 222, 243, 243, 261, 261, 280, 289, 295, 317, 317, 327, 327, 329, 378, 388, 421, 421, 466, 497, 497, 508, 521, 521, 557, 557, 560, 571, 627, 627, 629, 653, 661, 661, 709, 713, 754, 758, 829, 831], "ζ = 1/2": [53, 53, 65, 65, 121, 121, 133, 133, 166, 166, 176, 176, 192, 192, 232, 232, 237, 237, 260, 260, 287, 287, 313, 313, 316, 316, 330, 330, 384, 384, 421, 421, 489, 489, 497, 497, 525, 525, 554, 554, 562, 562, 625, 625, 643, 643, 663, 663, 711, 711, 756, 756, 830, 830]}}, "density_of_states": {"bin_width_cm-1": 50, "percent_of_modes": [0, 5, 10, 9, 8, 12, 8, 4, 4, 3, 9, 6, 6, 6, 4, 2, 4]}, "mean_frequency_cm-1": 392, "mean_frequency_by_element_cm-1": {"Pt": 205, "Ga": 228, "Ta": 166, "O": 489}, "debye_temperature_of_the_mean_frequency_K": 753, "widest_gap_cm-1": 35, "branch_groups": [{"branches": 30, "range_cm-1": [0, 389], "kinetic_energy_percent": {"O": 43, "Ga": 19, "Ta": 19, "Pt": 18}}, {"branches": 22, "range_cm-1": [421, 778], "kinetic_energy_percent": {"O": 96}}, {"branches": 2, "range_cm-1": [813, 834], "kinetic_energy_percent": {"O": 99}}], "zero_point_energy_meV_per_atom": 73.0, "vibrational_free_energy_meV_per_atom": {"50 K": 73, "100 K": 72, "200 K": 64, "298 K": 49, "600 K": -31, "1000 K": -191}, "vibrational_entropy_J_per_K_mol_atoms": {"50 K": 1.0, "100 K": 4.0, "200 K": 11.2, "298 K": 17.7, "600 K": 32.2, "1000 K": 44.3}, "isochoric_heat_capacity_J_per_K_mol_atoms": {"50 K": 2.4, "100 K": 7.0, "200 K": 14.1, "298 K": 18.2, "600 K": 22.8, "1000 K": 24.1}, "isochoric_specific_heat_at_298_K_J_per_g_K": 0.303, "mean_on_site_force_constant_N_per_m": {"Pt": 676, "Ga": 249, "Ta": 426, "O": 259}, "rms_displacement_along_one_axis_at_298_K_Å": {"Pt": 0.046, "Ga": 0.062, "Ta": 0.056, "O": 0.071}, "rms_displacement_along_one_axis_at_0_K_Å": {"Pt": 0.024, "Ga": 0.036, "Ta": 0.027, "O": 0.052}, "rms_displacement_by_axis_at_298_K_Å": {"Pt": {"c": 0.044, "perpendicular to c": 0.047}, "Ga": {"c": 0.054, "perpendicular to c": 0.066}, "Ta": {"c": 0.053, "perpendicular to c": 0.057}, "O": {"c": 0.063, "perpendicular to c": 0.074}}}, "structure": {"cell": {"a": 4.619, "c": 9.177}, "sites": [["Pt", "2a", 0, 0, 0], ["Ga", "2a", 0, 0, 0.3332], ["Ta", "2a", 0, 0, 0.6669], ["O", "4c", 0.1928, 0.1928, 0.169], ["O", "4c", 0.1939, 0.1939, 0.5015], ["O", "4c", 0.1982, 0.1982, 0.829]], "relaxed_in": "r²SCAN", "starting_structure": "a calculated one from the Alexandria database"}, "ground_state": {"method": "r²SCAN", "program": "dft", "energy_above_hull_meV_per_atom": 27, "magnetic_order": "none"}, "notes_on_the_results": {"notes": ["The optical frequencies at Γ are without the shift of the longitudinal modes, which takes none above the highest.", "The zone's boundary is listed only where a wave doubles the cell. The softest mode there has 46% of its kinetic energy on Ta, 26% on Pt, 14% on Ga and 14% on O, and moves the atoms mostly perpendicular to c. Ta moves furthest."]}, "run_times": {"this_property": ["r²SCAN single point (18 atoms, 128 k-points): 21 s on 4 vCPUs (AMD EPYC).", "r²SCAN single point, 73 runs: from 10 s (18 atoms, 128 k-points) to 39 s (36 atoms, 64 k-points) on 16 vCPUs, summing to 25 min.", "r²SCAN DFPT permittivity and Born charges with their ground state (18 atoms, 64 k-points, further k-points of its own for the field's response): 19 s on 16 vCPUs (AMD EPYC).", "phonopy, phonon spectrum and thermal properties from given force constants (18 atoms): 4 s on 4 vCPUs (AMD EPYC).", "phonopy, phonon density of states from given force constants (18 atoms): 3 s on 4 vCPUs (AMD EPYC).", "phonopy, phonon dispersion from given force constants (18 atoms): 2 s on 4 vCPUs (AMD EPYC).", "Together these used 6.8 vCPU-hours."]}}